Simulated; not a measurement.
{"formula": "PbS", "space_group": "Fm-3m", "property": "the optical frequencies, with the atoms that move in each", "method": {"name": "lattice dynamics at Γ, starting from the crystal as relaxed in r²SCAN0", "program": "our DFT code", "run_in": "r²SCAN0", "as_run": ["Our DFT code calculated the vibrations at Γ by perturbation theory in r²SCAN0, for the relaxed crystal."], "by_quantity": ["highest phonon at Γ without LO–TO splitting: r²SCAN0; negative for an imaginary frequency, though too near zero to be told from a real one"], "in_general": "The harmonic frequencies at the zone centre of the primitive cell are calculated in the ground state's own method and magnetic order, for a metal or an insulator. They leave out the longitudinal shift, anharmonicity and the rest of the zone, so they can't show that a crystal is stable. Against 15 or more crystals' measurements, r²SCAN's and HSE06's highest frequency was typically 2 or 3% off, more if soft. Our DFT code gives the force constants, or VASP the forces on displaced atoms, from which our own scripts take them. The scripts impose the crystal's symmetry and the acoustic sum rule, and find the modes."}, "notes": ["Our DFT code calculated the vibrations at Γ by perturbation theory in r²SCAN0, for the relaxed crystal."], "caution": "Some of these results are doubtful; see the notes after them.", "structure": {"cell": {"a": 5.956}, "sites": [["Pb", "4a", 0, 0, 0], ["S", "4b", 0.5, 0.5, 0.5]], "relaxed_in": "r²SCAN0", "starting_structure": "a measured one from the Crystallography Open Database"}, "values": {"lowest_optical_vibration_at_Γ_in_cm⁻¹": -13, "highest_vibration_at_Γ_without_the_longitudinal_shift_in_cm⁻¹": -13}, "notes_on_the_results": {"notes": ["Optical vibrations at Γ in cm⁻¹: 13i (×3). Its kinetic energy is 87% S and 13% Pb. In a polar crystal these are the transverse frequencies.", "The lowest frequency is too near zero to tell whether the crystal would distort, since for such a vibration a real one under 21 cm⁻¹ can't be told from an imaginary one.", "With an imaginary vibration, no element's frequency in step with its copies is given, nor the root mean square of all."], "on_the_method": {"caveats": ["The lowest frequency is too near zero to tell whether the crystal would distort, since for such a vibration a real one under 21 cm⁻¹ can't be told from an imaginary one."]}}, "run_times": {"this_calculation": ["Our DFT code, r²SCAN0 DFPT Γ-point phonons with their ground state (2 atoms, 9×9×9 k-mesh): 32 s on 32 vCPUs (AMD EPYC)."]}}